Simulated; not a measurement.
{"title": "Si₃H₈(g) → SiH(SiH₃)₂* + H*, at the two atoms of one dimer (bare Ge and bare Ge) on otherwise H-covered Ge(001)-2×1", "sort": "dissociative adsorption", "process": "epitaxy on Ge from the vapour, or its doping, pretreatment or contamination", "equation": "Si₃H₈(g) → SiH(SiH₃)₂* + H*", "surface": "H-covered Ge(001)-2×1: rows of dimers, eight to a cell. Each dangling bond bears H, except at the reacting site. The site is the two atoms of one dimer (Ge and Ge), which are bare. What it costs to uncover a site isn't counted. In the equation, * marks a group on the surface.", "molecules": ["trisilane"], "series": [{"series": "dissociative adsorption, as the reaction changes (crystal: Ge; face: (001)-2×1; cover of the other sites: H; at the two atoms of one dimer (bare Ge and bare Ge))", "what_changes": "the reaction", "here": "Si₃H₈(g) → SiH(SiH₃)₂* + H*"}, {"series": "dissociative adsorption, as the crystal changes (reaction: Si₃H₈(g) → SiH(SiH₃)₂* + H*; face: (001)-2×1; cover of the other sites: H; site: the two atoms of one dimer)", "what_changes": "the crystal", "here": "Ge, at the two atoms of one dimer (bare Ge and bare Ge)"}, {"series": "dissociative adsorption, as the cover of the other sites changes (reaction: Si₃H₈(g) → SiH(SiH₃)₂* + H*; crystal: Ge; face: (001)-2×1; at the two atoms of one dimer (bare Ge and bare Ge))", "what_changes": "the cover of the other sites", "here": "H"}, {"series": "dissociative adsorption, as the face changes (reaction: Si₃H₈(g) → SiH(SiH₃)₂* + H*; crystal: Ge; cover of the other sites: H)", "what_changes": "the face", "here": "(001)-2×1, at the two atoms of one dimer (bare Ge and bare Ge)"}, {"series": "dissociative adsorption, as the site's atoms change (reaction: Si₃H₈(g) → SiH(SiH₃)₂* + H*; crystal: Ge; face: (001)-2×1; cover of the other sites: H; site: the two atoms of one dimer)", "what_changes": "the site's atoms", "here": "at the two atoms of one dimer (bare Ge and bare Ge)"}], "method": {"slab": "The slab has 7 atomic layers, and was built at the bulk's r²SCAN+rVV10 lattice constants. Its lowest two layers are held, as is the underside's ending of H. The top's reconstruction and cover were chosen, and weren't tested against others. For this record DFT relaxed all but the 64 held atoms of the slab's 158 (Ge₁₁₂H₄₆), in a periodic cell of 16.00 by 16.00 Å at 90° (2.56 nm²) that is 27.5 Å high.", "dft": "Plane-wave PAW DFT in our DFT code, with a cutoff of 510 eV (around which the plane waves fade out), the single k-point (0.25, 0.25), Gaussian smearing of 0.02 eV and a dipole correction. Each gas is one molecule in a box, at the same cutoff. Structures were converged on r²SCAN+rVV10's own forces, to 0.03 eV/Å unless a doubt says otherwise, by our optimiser, in which a learned potential only chooses the next point. Each energy is then a single point with a search for lower electronic states, magnetic ones included. The values in HSE06-D3(BJ), rev-vdW-DF2 and RPBE are such single points on r²SCAN+rVV10's structures, and not those methods' own minima or saddles. RPBE has no dispersion term, so can put a state that dispersion binds, as it does a large adsorbed molecule, far too high.", "search": "Paths were searched with the potential PET-MAD (PET-MAD-S 1.6, learned from r²SCAN without spin), with D3(BJ) added. From 2 choices of reacting atoms it relaxed 112 poses with the bonds half made, tried to climb from 21 of them to saddles, and drove the bonds from 10 other starts, and found 4 paths, repeats included. 3 of the lowest paths were then tried in DFT. The record gives one that runs downhill from the gas if there is one, and otherwise the lowest, preferring those without side reactions. Each saddle has a negative curvature in DFT, and was followed down on both sides. A lower path, or another reaction altogether, may exist. Any barrier between the gas and the path's start wasn't searched for in DFT.", "clusters": "A value “on a cluster” is the slab's in HSE06-D3(BJ), plus the named method's less HSE06-D3(BJ)'s on H20Ge9Si3, which is cut from each structure around the reacting atoms, with H on its 12 cut bonds. A gas is its own cluster. Those runs are our DFT code's, all-electron and scalar-relativistic, with the functionals in x2c-TZVPPall with added diffuse functions, and with no counterpoise correction. Whatever the cluster leaves out, such as most of a molecule's binding by dispersion, stays the hybrid's. As a test of the cut, the change from r²SCAN+rVV10 to HSE06-D3(BJ) in the barrier differs by 0.10 eV between cluster and slab, or 20% of that value.", "zero_point_terms": "They are harmonic, from the vibrations of 17 atoms at and around the reacting bonds, with all the others held. Each is for r²SCAN+rVV10's own states, and needn't suit a method whose value is between others.", "warnings": "The optimiser's points go through the program's interface for dynamics, which can warn of a trajectory's energy whenever the search jumps to an unrelated structure. A real change of electronic state at a given structure shows against its single point, and is then listed as a doubt."}, "known_errors": ["This sort of step missed our check against measurements. Against 3 measured activation energies of hydrides' and HCl's sticking on Si(001) and Ge(001), with zero-point terms added and the lowest of our mechanisms for each, r²SCAN+rVV10 was off by 0.33 eV on average (98% of their mean size), and too low in each. On the same structures the error was 0.26 eV (77%) in HSE06-D3(BJ), 0.21 eV (62%) in rev-vdW-DF2, 0.19 eV (57%) in RPBE. An apparent activation energy of sticking is only a rough measure of the saddle's energy from the gas.", "In 94 random steps of this kind, a second search with two to four times the tries found a path more than 0.1 eV lower, or one with no barrier, in 6, where barriers averaged 1.0 eV. Six slower ones hadn't ended, and neither search can find a mechanism that wasn't among its routes.", "On our structures, mostly of non-metals, VASP's single points repeated 133 of r²SCAN+rVV10's barriers to 0.008 eV on average (1% of their mean size), and 159 reaction energies to 0.012 eV (1%). A finer k-mesh moved such values by under 0.01 eV on average (under 1%), and by 0.17 eV at most.", "Energies are electronic ones, extrapolated to no smearing, with no zero-point, thermal or entropy terms and no spin–orbit coupling. They hold for this slab and coverage, and the slab's size wasn't varied for this case."], "reacting_bonds": {"site_and_mechanism": "SiH(SiH₃)₂ goes to a surface Ge atom and H to the other", "bonds_to_form": ["Si159–Ge11", "H168–Ge12"], "bonds_to_break": ["Si159–H168"]}, "outcome": "One saddle was found on the path.", "values": [{"quantity": "barrier", "definition": "The energy of the saddle less that of the adsorbed complex. The path itself starts 0.07 eV above the latter, and no barrier between those two was calculated.", "eV": {"r²SCAN+rVV10": 0.51, "HSE06-D3(BJ)": 0.63, "rev-vdW-DF2": 0.62, "RPBE": 0.26, "ωB97M-V on a cluster": 0.8}, "agreement": "The slab's 3 methods with dispersion span 0.12 eV, or 24% of r²SCAN+rVV10's value.", "zero_point_term_to_add_eV": {"r²SCAN+rVV10": -0.03}}, {"quantity": "saddle's energy from the gas", "definition": "The energy of the saddle less that of the reactants apart. It's negative where the saddle lies below the gas's level.", "eV": {"r²SCAN+rVV10": -0.08, "HSE06-D3(BJ)": -0.22, "rev-vdW-DF2": 0.06, "RPBE": 0.66, "ωB97M-V on a cluster": 0.03}, "agreement": "The slab's 3 methods with dispersion disagree on the sign, and span 0.28 eV. RPBE, without dispersion, has the opposite sign to r²SCAN+rVV10. ωB97M-V on a cluster has the opposite sign to r²SCAN+rVV10.", "zero_point_term_to_add_eV": {"r²SCAN+rVV10": -0.02}}, {"quantity": "reverse barrier", "definition": "The energy of the saddle less that of the path's end.", "eV": {"r²SCAN+rVV10": 1.93, "HSE06-D3(BJ)": 2.01, "rev-vdW-DF2": 1.67, "RPBE": 1.52, "ωB97M-V on a cluster": 2.2}, "agreement": "The slab's 3 methods with dispersion span 0.34 eV, or 18% of r²SCAN+rVV10's value.", "zero_point_term_to_add_eV": {"r²SCAN+rVV10": -0.06}}, {"quantity": "largest rise", "definition": "Each method's own largest rise from one state to a later one, between the reactants and the products, among the states that it calculated. In r²SCAN+rVV10 it's from the adsorbed complex to the saddle.", "eV": {"r²SCAN+rVV10": 0.51, "HSE06-D3(BJ)": 0.63, "rev-vdW-DF2": 0.62, "RPBE": 0.66, "ωB97M-V on a cluster": 0.8}, "agreement": "The slab's 3 methods with dispersion span 0.12 eV, or 24% of r²SCAN+rVV10's value.", "zero_point_term_to_add_eV": {"r²SCAN+rVV10": -0.03}}, {"quantity": "adsorption energy", "definition": "The energy of the adsorbed complex less that of the reactants apart. It's negative where the gas binds, before it reacts. Only places near the reacting sites were searched.", "eV": {"r²SCAN+rVV10": -0.59, "HSE06-D3(BJ)": -0.85, "rev-vdW-DF2": -0.56, "RPBE": 0.4, "ωB97M-V on a cluster": -0.77}, "agreement": "The slab's 3 methods with dispersion agree on the sign, and span 0.29 eV, or 49% of r²SCAN+rVV10's value. RPBE, without dispersion, has the opposite sign to r²SCAN+rVV10.", "zero_point_term_to_add_eV": {"r²SCAN+rVV10": 0.01}}, {"quantity": "reaction energy", "definition": "The energy of the path's end less that of the reactants apart. It's negative where the step releases energy. The product is the minimum in which this path ends, and may not be the lowest.", "eV": {"r²SCAN+rVV10": -2.01, "HSE06-D3(BJ)": -2.23, "rev-vdW-DF2": -1.61, "RPBE": -0.86, "ωB97M-V on a cluster": -2.17}, "agreement": "The slab's 3 methods with dispersion agree on the sign, and span 0.62 eV, or 31% of r²SCAN+rVV10's value. RPBE, without dispersion, has the same sign as r²SCAN+rVV10.", "zero_point_term_to_add_eV": {"r²SCAN+rVV10": 0.03}}], "rate_constants": {"about": "log₁₀ of rates in s⁻¹ over one saddle at one site, by harmonic transition-state theory. Each takes its method's energies, and r²SCAN+rVV10's quantum vibrations of the atoms that the zero-point terms cover, with those under 50 cm⁻¹ raised to that. The spread is that of the methods with dispersion. It isn't the whole error, since tunnelling, other paths, anharmonic motion and the other atoms' entropy are left out. None is given where a barrier is too low for the theory, or from a molecule that the method binds by under 3kT. They haven't been checked against measurements, and aren't rates of growth or etching.", "tables": [{"of": "From the gas over the saddle. It's for a free site and an ideal gas at 1 Torr, and holds while adsorbed molecules mostly desorb again. None is given where they would mostly fill the site.", "rates": [{"celsius": 300, "log10_per_second": {"r²SCAN+rVV10": 1.0, "HSE06-D3(BJ)": 2.2, "rev-vdW-DF2": -0.2, "RPBE": -5.5, "ωB97M-V on a cluster": 0.0}, "spread_in_decades": 2.4}, {"celsius": 400, "log10_per_second": {"r²SCAN+rVV10": 0.9, "HSE06-D3(BJ)": 2.0, "rev-vdW-DF2": -0.1, "RPBE": -4.6, "ωB97M-V on a cluster": 0.1}, "spread_in_decades": 2.1}, {"celsius": 500, "log10_per_second": {"r²SCAN+rVV10": 0.9, "HSE06-D3(BJ)": 1.8, "rev-vdW-DF2": 0.0, "RPBE": -3.9, "ωB97M-V on a cluster": 0.2}, "spread_in_decades": 1.8}]}, {"of": "From the adsorbed complex over the saddle. The molecule can desorb instead, so this doesn't rank gases by how readily they react.", "rates": [{"celsius": 300, "log10_per_second": {"r²SCAN+rVV10": 8.4, "HSE06-D3(BJ)": 7.3, "rev-vdW-DF2": 7.4, "RPBE": null, "ωB97M-V on a cluster": 5.8}, "spread_in_decades": 2.6}, {"celsius": 400, "log10_per_second": {"r²SCAN+rVV10": 9.0, "HSE06-D3(BJ)": 8.1, "rev-vdW-DF2": 8.2, "RPBE": null, "ωB97M-V on a cluster": 6.8}, "spread_in_decades": 2.2}, {"celsius": 500, "log10_per_second": {"r²SCAN+rVV10": 9.5, "HSE06-D3(BJ)": 8.7, "rev-vdW-DF2": 8.7, "RPBE": null, "ωB97M-V on a cluster": 7.6}, "spread_in_decades": 1.9}]}, {"of": "Backwards from the path's end over the saddle.", "rates": [{"celsius": 300, "log10_per_second": {"r²SCAN+rVV10": -3.3, "HSE06-D3(BJ)": -4.1, "rev-vdW-DF2": -1.1, "RPBE": 0.3, "ωB97M-V on a cluster": -5.7}, "spread_in_decades": 4.6}, {"celsius": 400, "log10_per_second": {"r²SCAN+rVV10": -0.9, "HSE06-D3(BJ)": -1.5, "rev-vdW-DF2": 1.1, "RPBE": 2.2, "ωB97M-V on a cluster": -2.9}, "spread_in_decades": 4.0}, {"celsius": 500, "log10_per_second": {"r²SCAN+rVV10": 1.0, "HSE06-D3(BJ)": 0.4, "rev-vdW-DF2": 2.7, "RPBE": 3.7, "ωB97M-V on a cluster": -0.8}, "spread_in_decades": 3.5}]}]}, "notes": ["HSE06-D3(BJ)'s values, and those on a cluster that build on them, are less sure, since the program warned of the adsorbed complex (dispersion reference change)."], "states": {"about": "All of these are r²SCAN+rVV10's, unless a key names another method. An atom's number is its place in the cell, and a bonded neighbour is any atom within about 1.3 times the sum of the covalent radii, which at a saddle can be a mere contact. Energies count from the surface before the step, with any arriving gas far away. An imaginary wavenumber is from DFT's curvature along a direction that the optimiser's model gave, so its size is a lower limit. Stiff vibrations are the harmonic ones above 1300 cm⁻¹, of the atoms around the reacting bonds alone. Bader's charges are left out where their basins were doubtful, and on a slab with covalent bonds between like atoms, where their signs can mislead. Löwdin's are on another scale, and are too positive by the electrons that their orbitals miss, as their mean shows. A slab's gap and edges are those of the whole thin slab at its k-points, surface states and underside included, so they aren't the material's own. Those points omit Γ, so they can overstate even the slab's gap, and serve only to compare states. Where a molecule has no bound empty level, its LUMO is a state of its box. The dipole is the whole cell's, and is positive where its positive end is on top.", "in_order": [{"state": "the surface before the step", "is": "a minimum", "bonded_neighbours_Å": {"Ge11": "Ge23 2.43, Ge27 2.44, Ge12 2.50", "Ge12": "Ge11 2.50, Ge28 2.52, Ge24 2.52"}, "loewdin_charges_e": {"Ge11": 0.21, "Ge12": -0.1, "mean of all atoms": 0.03}, "gap_eV": {"r²SCAN+rVV10": 1.12, "HSE06-D3(BJ)": 1.5}, "band_edges_from_the_vacuum_eV": {"r²SCAN+rVV10": {"highest_filled": -5.08, "lowest_empty": -3.97}, "HSE06-D3(BJ)": {"highest_filled": -5.24, "lowest_empty": -3.74}}, "dipole_e_Å": 0.15}, {"state": "the arriving gas", "is": "a molecule of Si₃H₈", "lengths_Å": {"Si159–H168": 1.49}, "stiff_vibrations_per_cm": [2191, 2198, 2209, 2213, 2217, 2218, 2220, 2222], "bonded_neighbours_Å": {"Si159": "H169 1.49, H168 1.49, Si160 2.34, Si164 2.34", "H168": "Si159 1.49"}, "loewdin_charges_e": {"Si159": 0.24, "H168": -0.06, "mean of all atoms": 0.05}, "homo_lumo_gap_eV": {"r²SCAN+rVV10": 6.35, "HSE06-D3(BJ)": 6.88}}, {"state": "the adsorbed complex", "is": "a minimum off the path, the lowest that was found with the gas whole, which may lie at another site", "energy_eV": -0.59, "lengths_Å": {"Si159–H168": 1.54, "H168–Ge11": 1.98, "Si159–Ge11": 3.48}, "stiff_vibrations_per_cm": [1882, 2202, 2208, 2211, 2222, 2224, 2230, 2231], "bonded_neighbours_Å": {"Ge11": "Ge23 2.45, Ge27 2.45, Ge12 2.55", "Si159": "H169 1.49, H168 1.54, Si160 2.34, Si164 2.34", "H168": "Si159 1.54"}, "loewdin_charges_e": {"Ge11": 0.2, "Si159": 0.3, "H168": -0.09, "mean of all atoms": 0.03}, "gap_eV": {"r²SCAN+rVV10": 1.31, "HSE06-D3(BJ)": 1.7}, "dipole_e_Å": 0.43}, {"state": "the path's start", "is": "a minimum", "energy_eV": -0.52, "lengths_Å": {"Si159–Ge11": 3.81, "H168–Ge12": 1.92, "Si159–H168": 1.55}}, {"state": "the saddle", "is": "a saddle", "energy_eV": -0.08, "lengths_Å": {"Si159–Ge11": 2.88, "H168–Ge12": 1.7, "Si159–H168": 1.72}, "angles_deg": {"H168–Si159–Ge11": 76, "Si159–H168–Ge12": 125}, "imaginary_wavenumber_per_cm": 118, "stiff_vibrations_per_cm": [1394, 2166, 2184, 2193, 2206, 2208, 2218, 2229], "bonded_neighbours_Å": {"Ge11": "Ge23 2.49, Ge27 2.49, Ge12 2.51, Si159 2.88", "Ge12": "H168 1.70, Ge24 2.45, Ge28 2.45, Ge11 2.51", "Si159": "H169 1.49, H168 1.72, Si164 2.33, Si160 2.36, Ge11 2.88", "H168": "Ge12 1.70, Si159 1.72"}, "loewdin_charges_e": {"Ge11": -0.15, "Ge12": 0.14, "Si159": 0.31, "H168": -0.06, "mean of all atoms": 0.03}, "gap_eV": {"r²SCAN+rVV10": 1.4, "HSE06-D3(BJ)": 1.76}, "dipole_e_Å": 0.27}, {"state": "the path's end", "is": "a minimum", "energy_eV": -2.01, "lengths_Å": {"Si159–Ge11": 2.39, "H168–Ge12": 1.54, "Si159–H168": 4.06}, "stiff_vibrations_per_cm": [2050, 2167, 2190, 2201, 2208, 2209, 2212, 2216], "bonded_neighbours_Å": {"Ge11": "Si159 2.39, Ge27 2.46, Ge23 2.46, Ge12 2.51", "Ge12": "H168 1.54, Ge24 2.45, Ge28 2.45, Ge11 2.51", "Si159": "H169 1.49, Si160 2.33, Si164 2.35, Ge11 2.39", "H168": "Ge12 1.54"}, "loewdin_charges_e": {"Ge11": -0.01, "Ge12": 0.09, "Si159": 0.12, "H168": -0.03, "mean of all atoms": 0.03}, "gap_eV": {"r²SCAN+rVV10": 1.77, "HSE06-D3(BJ)": 2.16}, "dipole_e_Å": 0.2}]}, "structures": {"about": "Positions in Å of the reacting groups and the atoms that hold them, with the vacuum along +z. The slab is periodic in its plane, so two bonded atoms may be printed a cell apart. The minima and saddles are r²SCAN+rVV10's.", "the path's start": "Ge11 8.53 8.00 15.75; Ge12 10.97 8.00 15.04; Ge23 8.12 6.11 14.14; Ge24 11.89 5.96 14.05; Ge27 8.12 9.89 14.14; Ge28 11.89 10.05 14.04; Si159 11.54 7.59 18.05; Si160 13.62 7.22 19.07; H161 13.38 6.70 20.44; H162 14.40 6.23 18.29; H163 14.36 8.50 19.15; Si164 10.18 9.23 19.03; H165 8.94 8.63 19.55; H166 10.95 9.83 20.16; H167 9.89 10.29 18.04; H168 11.97 8.13 16.67; H169 10.85 6.30 17.79", "the saddle": "Ge11 8.63 7.99 15.58; Ge12 11.10 8.00 15.10; Ge23 8.10 6.06 14.11; Ge24 11.91 5.95 14.05; Ge27 8.10 9.94 14.12; Ge28 11.91 10.06 14.04; Si159 10.20 7.61 17.97; Si160 12.12 7.86 19.31; H161 11.90 7.34 20.69; H162 13.28 7.15 18.70; H163 12.45 9.31 19.40; Si164 8.44 8.76 18.98; H165 7.18 8.05 18.65; H166 8.59 8.86 20.46; H167 8.41 10.13 18.42; H168 11.37 8.03 16.77; H169 9.98 6.15 17.77", "the path's end": "Ge11 8.74 8.00 15.37; Ge12 11.24 8.00 15.33; Ge23 8.12 6.01 14.06; Ge24 11.88 6.00 14.07; Ge27 8.12 10.00 14.07; Ge28 11.88 10.00 14.07; Si159 7.81 7.95 17.58; Si160 9.52 8.18 19.16; H161 8.95 8.28 20.53; H162 10.46 7.04 19.12; H163 10.26 9.43 18.86; Si164 6.27 9.69 17.88; H165 5.10 9.23 18.67; H166 6.92 10.82 18.60; H167 5.79 10.20 16.56; H168 11.80 8.00 16.76; H169 7.12 6.64 17.75"}, "run_times": ["relaxations with the learned potential PET-MAD and D3(BJ) (158 atoms): 27 s on 8 vCPUs (Intel Xeon).", "search for the step's paths with the learned potential PET-MAD and D3(BJ) (169 atoms): 6,372 s on 16 vCPUs (AMD EPYC).", "r²SCAN+rVV10 relaxation in our DFT code, with the learned potential PET-MAD choosing the steps, 4 runs (158 to 169 atoms): 108 to 283 s each on 16 vCPUs (AMD EPYC, Intel Xeon).", "r²SCAN+rVV10 single point in our DFT code, with a search for lower electronic states, 7 runs (158 to 169 atoms): 196 to 444 s each on 16 vCPUs (AMD EPYC, Intel Xeon).", "r²SCAN+rVV10 relaxation of a molecule in our DFT code, with the learned potential PET-MAD choosing the steps (11 atoms): 22 s on 8 vCPUs (AMD EPYC).", "r²SCAN+rVV10 single point of a molecule in our DFT code, with a search for lower electronic states (11 atoms): 31 s on 8 vCPUs (AMD EPYC).", "r²SCAN+rVV10 search for saddles and their ends in our DFT code, with the learned potential PET-MAD choosing the steps (169 atoms): 4,207 s on 16 vCPUs (Intel Xeon).", "rev-vdW-DF2 single point of a molecule in our DFT code, with a search for lower electronic states (11 atoms): 13 s on 8 vCPUs (AMD EPYC).", "RPBE single point of a molecule in our DFT code, with a search for lower electronic states (11 atoms): 8 s on 8 vCPUs (AMD EPYC).", "HSE06-D3(BJ) single point of a molecule in our DFT code, with a search for lower electronic states (11 atoms): 28 s on 8 vCPUs (AMD EPYC).", "rev-vdW-DF2 single point in our DFT code, with a search for lower electronic states (158 atoms): 143 s on 16 vCPUs (AMD EPYC).", "RPBE single point in our DFT code, with a search for lower electronic states (158 atoms): 138 s on 16 vCPUs (AMD EPYC).", "HSE06-D3(BJ) single point in our DFT code, with a search for lower electronic states (158 atoms): 40 s on one H200.", "rev-vdW-DF2 single points on 3 structures in our DFT code, with a search for lower electronic states (169 atoms): 806 s on 16 vCPUs (AMD EPYC).", "RPBE single points on 3 structures in our DFT code, with a search for lower electronic states (169 atoms): 786 s on 16 vCPUs (AMD EPYC).", "HSE06-D3(BJ) single points on 3 structures in our DFT code, with a search for lower electronic states (169 atoms): 128 s on one H100.", "r²SCAN+rVV10 force constants by finite differences in our DFT code, 4 runs (158 to 169 atoms): 803 to 6,008 s each on 16 vCPUs (AMD EPYC, Intel Xeon).", "r²SCAN+rVV10 force constants by finite differences in our DFT code (11 atoms): 328 s on 8 vCPUs (AMD EPYC).", "single points of a molecule or a capped cluster in HSE06-D3(BJ), ωB97M-V, r²SCAN+rVV10, in a triple-zeta basis, in our DFT code, 2 runs (11 to 21 atoms): 5 to 26 s each on 8 vCPUs (AMD EPYC).", "single points of a molecule or a capped cluster in HSE06-D3(BJ), ωB97M-V, r²SCAN+rVV10, in a triple-zeta basis, in our DFT code, 3 runs (32 atoms): 41 to 48 s each on 16 vCPUs (Intel Xeon, Intel Xeon 6975P-C)."]}